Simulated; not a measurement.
{"formula": "Ac2ScCrO6", "space_group": "P2_1/c", "property": "Bader charges", "method": {"name": "r²SCAN+U (U = 1 eV on Cr), with Bader's analysis of the density", "program": "our DFT code", "known_error": "In our tests on over 100 crystals, our DFT code's and VASP's mean charges of an element differed by 0.01 e in the median, and by about 0.3 e at most, in perchlorates, where our DFT code's match a calculation with all the electrons."}, "notes": ["A Bader charge is not an oxidation state: in a salt it's usually smaller, and in an alloy it also counts how the atoms share the space.", "Our own script averages the atoms' charges, and gives any maximum of the density on a bond between two like atoms of a non-metal or metalloid to those atoms.", "The values leave out spin–orbit coupling.", "The remaining notes are on the crystal's structure and ground state.", "In our tests on oxides, the gap in r²SCAN with a U missed measured ones by 0.5 eV on average, and was about as often too wide as too narrow.", "r²SCAN+U can choose the wrong magnetic order, or give one to a crystal that really has none."], "structure": {"cell": {"a": 5.724, "b": 5.676, "c": 9.85, "beta": 125.38}, "sites": [["Sc", "2a", 0, 0, 0], ["Cr", "2d", 0.5, 0, 0.5], ["Ac", "4e", 0.2546, 0.0102, 0.7507], ["O", "4e", 0.194, 0.0048, 0.2555], ["O", "4e", 0.2758, 0.7319, 0.033], ["O", "4e", 0.3017, 0.2415, 0.0328]], "relaxed_in": "r²SCAN+U (U = 1 eV on Cr)", "starting_structure": "a calculated one from the Alexandria database"}, "values": {"mean_charges_e": {"Sc": 2.05, "Cr": 1.86, "Ac": 2.26, "O": -1.4}, "mean_basin_volumes_Å3": {"Sc": 7.9, "Cr": 7.5, "Ac": 20.3, "O": 12.4}}, "ground_state": {"method": "r²SCAN+U", "program": "our DFT code", "energy_above_hull_meV_per_atom": 0, "magnetic_order": "antiferromagnetic"}, "run_times": {"this_property": ["Our DFT code, r²SCAN+U single point with Bader charges (40 atoms, 96 k-points, spin-polarised): 4.9 min on 16 vCPUs (Intel Xeon)."]}}